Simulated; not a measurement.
{"formula": "Y2Fe2Si2C", "space_group": "C2/m", "property": "phonon spectrum", "method": {"name": "harmonic phonons by finite displacements in r²SCAN", "program": "The DFT code for the forces and phonopy 4.13 for the interpolation, with our own scripts for the force constants and sums", "known_error": "In our tests on crystals that r²SCAN makes magnetic metals, the highest optical frequency at Γ, without any longitudinal shift, was typically 4% from the measured one and at worst 19% (12 crystals), but it gave a stable ferromagnet (hcp Co) a large imaginary mode in two programs."}, "notes": ["The force constants are from frozen waves at 12 distinct wavevectors, on a superlattice that is at least 11 Å across.", "Its magnetic state has less symmetry than its space group, as has any distortion that comes with it, which can split modes, and where it makes two kinds of one named point, the softer is listed.", "The electrons are smeared by 0.15 eV, which weakens any anomaly that comes from the Fermi surface.", "The sums over the modes are given whether or not the crystal survives to each temperature, and leave out anharmonicity, thermal expansion, the electrons' part and the spins' part.", "The k-points can move a metal's low modes far: in our tests a denser mesh raised one by half in one metal, and made a large imaginary one real in another.", "The spectrum is that of this magnetic state, and weak moments that the real metal lacks could hide an instability.", "An instability that the Fermi surface causes between the calculated wavevectors could be missed, as could a weak one to a uniform strain.", "The Debye temperature is that of a Debye spectrum with the same mean frequency, and can lie far from the usual one, which rests on the sound waves.", "The dispersion's lines are in the reciprocal axes of the conventional cell, and run from Γ up to the wave that doubles the primitive cell. A point with * is interpolated, which is least sure for the lowest branches, and can make a real mode imaginary. The moments make some equivalent directions unlike. Each line is only one of those, and its indices don't say which.", "Wavevectors q are in the reciprocal axes of the conventional cell.", "The remaining notes are on the crystal's structure and ground state.", "r²SCAN can give a metal moments that are too large, or that the real one lacks, and can choose the wrong order."], "caution": "The crystal's structure or ground state is in some doubt; see the notes after the results.", "structure": {"cell": {"a": 10.711, "b": 3.938, "c": 6.812, "beta": 130.12}, "sites": [["Y", "4i", 0.4413, 0, 0.707], ["Fe", "4i", 0.2007, 0, 0.0978], ["Si", "4i", 0.1595, 0, 0.7143], ["C", "2a", 0, 0, 0]], "relaxed_in": "r²SCAN", "starting_structure": "a calculated one from the Materials Project"}, "values": {"has_imaginary_modes": false, "highest_frequency_cm-1": 845, "optical_frequencies_at_gamma_cm-1": [139, 160, 168, 180, 189, 190, 194, 209, 260, 286, 318, 337, 355, 393, 406, 423, 468, 829], "frequencies_at_zone_boundary_cm-1": {"q = (0, 0, 1/2)": [91, 109, 114, 133, 138, 169, 174, 184, 185, 198, 199, 251, 298, 312, 324, 351, 399, 399, 433, 462, 835], "q = (1, 0, 1/2)": [103, 111, 118, 122, 155, 156, 174, 184, 192, 198, 214, 234, 277, 315, 335, 357, 396, 402, 427, 473, 837], "q = (1/2, 1/2, 1/2)": [108, 139, 146, 153, 162, 165, 171, 174, 200, 220, 221, 292, 305, 313, 328, 339, 383, 387, 422, 486, 844], "q = (1, 0, 0)": [111, 140, 140, 146, 148, 164, 165, 168, 177, 197, 205, 245, 279, 316, 335, 358, 396, 401, 435, 468, 837], "q = (1/2, 1/2, 0)": [128, 134, 141, 144, 152, 154, 173, 181, 199, 215, 226, 302, 305, 313, 330, 345, 372, 393, 422, 486, 845]}, "dispersion_cm-1": {"(ζ, 0, 0)": {"ζ = 0": [0, 0, 0, 139, 160, 168, 180, 189, 190, 194, 209, 260, 286, 318, 337, 355, 393, 406, 423, 468, 829], "ζ = 1/4*": [36, 44, 62, 136, 158, 167, 180, 187, 191, 193, 208, 257, 286, 317, 336, 356, 394, 404, 425, 467, 830], "ζ = 1/2*": [71, 85, 115, 133, 154, 162, 178, 185, 187, 192, 204, 251, 285, 315, 335, 357, 396, 401, 430, 467, 834], "ζ = 3/4*": [99, 120, 136, 146, 151, 158, 171, 177, 180, 195, 203, 247, 282, 315, 335, 357, 398, 400, 434, 468, 836], "ζ = 1": [111, 140, 140, 146, 148, 164, 165, 168, 177, 197, 205, 245, 279, 316, 335, 358, 396, 401, 435, 468, 837]}, "(0, ζ, 0)": {"ζ = 0": [0, 0, 0, 139, 160, 168, 180, 189, 190, 194, 209, 260, 286, 318, 337, 355, 393, 406, 423, 468, 829], "ζ = 1/4*": [76, 89, 126, 138, 152, 166, 180, 186, 197, 212, 219, 253, 290, 315, 338, 350, 393, 397, 422, 477, 835], "ζ = 1/2*": [121, 129, 135, 146, 165, 171, 178, 182, 186, 214, 225, 290, 304, 310, 337, 344, 384, 388, 422, 484, 841], "ζ = 3/4*": [110, 118, 143, 147, 155, 170, 177, 178, 187, 205, 221, 265, 286, 317, 334, 344, 394, 397, 430, 474, 839], "ζ = 1": [111, 140, 140, 146, 148, 164, 165, 168, 177, 197, 205, 245, 279, 316, 335, 358, 396, 401, 435, 468, 837]}, "(0, 0, ζ)": {"ζ = 0": [0, 0, 0, 139, 160, 168, 180, 189, 190, 194, 209, 260, 286, 318, 337, 355, 393, 406, 423, 468, 829], "ζ = 1/8*": [29, 36, 48, 136, 159, 164, 184, 186, 192, 194, 208, 259, 288, 317, 335, 355, 393, 405, 425, 467, 830], "ζ = 1/4*": [55, 69, 91, 130, 154, 160, 179, 189, 192, 195, 204, 255, 292, 316, 330, 353, 395, 404, 428, 465, 832], "ζ = 3/8*": [78, 97, 117, 128, 144, 160, 177, 186, 190, 197, 201, 252, 296, 314, 326, 352, 397, 401, 432, 463, 834], "ζ = 1/2": [91, 109, 114, 133, 138, 169, 174, 184, 185, 198, 199, 251, 298, 312, 324, 351, 399, 399, 433, 462, 835]}}, "density_of_states": {"bin_width_cm-1": 50, "percent_of_modes": [0, 3, 17, 25, 9, 7, 14, 10, 6, 5, 0, 0, 0, 0, 0, 0, 5]}, "mean_frequency_cm-1": 279, "mean_frequency_by_element_cm-1": {"Y": 156, "Fe": 249, "Si": 297, "C": 549}, "debye_temperature_of_the_mean_frequency_K": 535, "widest_gap_cm-1": 342, "branch_groups": [{"branches": 16, "range_cm-1": [0, 358], "kinetic_energy_percent": {"Y": 37, "Fe": 33, "Si": 28}}, {"branches": 2, "range_cm-1": [372, 406], "kinetic_energy_percent": {"Si": 74, "Fe": 24}}, {"branches": 1, "range_cm-1": [420, 435], "kinetic_energy_percent": {"C": 90}}, {"branches": 1, "range_cm-1": [462, 487], "kinetic_energy_percent": {"C": 94}}, {"branches": 1, "range_cm-1": [829, 845], "kinetic_energy_percent": {"C": 91}}], "zero_point_energy_meV_per_atom": 51.9, "vibrational_free_energy_meV_per_atom": {"50 K": 52, "100 K": 50, "200 K": 39, "298 K": 19, "600 K": -82, "1000 K": -272}, "vibrational_entropy_J_per_K_mol_atoms": {"50 K": 1.1, "100 K": 5.6, "200 K": 15.6, "298 K": 23.4, "600 K": 39.3, "1000 K": 51.6}, "isochoric_heat_capacity_J_per_K_mol_atoms": {"50 K": 3.2, "100 K": 10.3, "200 K": 18.0, "298 K": 21.1, "600 K": 23.8, "1000 K": 24.5}, "isochoric_specific_heat_at_298_K_J_per_g_K": 0.413, "mean_on_site_force_constant_N_per_m": {"Y": 137, "Fe": 247, "Si": 158, "C": 243}, "rms_displacement_along_one_axis_at_298_K_Å": {"Y": 0.068, "Fe": 0.064, "Si": 0.072, "C": 0.074}, "rms_displacement_along_one_axis_at_0_K_Å": {"Y": 0.036, "Fe": 0.038, "Si": 0.048, "C": 0.056}, "rms_displacement_by_axis_at_298_K_Å": {"Y": {"a": 0.068, "b": 0.067, "c": 0.066}, "Fe": {"a": 0.062, "b": 0.061, "c": 0.069}, "Si": {"a": 0.075, "b": 0.064, "c": 0.071}, "C": {"a": 0.067, "b": 0.073, "c": 0.078}}}, "ground_state": {"method": "r²SCAN", "program": "dft", "energy_above_hull_meV_per_atom": 0, "magnetic_order": "antiferromagnetic"}, "notes_on_the_results": {"notes": ["The zone's boundary is listed only where a wave doubles the cell. The softest mode there has 42% of its kinetic energy on Y, 38% on Fe and 16% on Si, and moves the atoms mostly along a.", "The forces are those of its calculated antiferromagnetic order at 0 K.", "The remaining notes are on the crystal's structure and ground state.", "In its magnetic order, a distortion shifts atoms by up to 0.02 Å, which is averaged out in the structure that is given."]}, "run_times": {"this_property": ["r²SCAN single point, 153 runs (spin-polarised): from 77 s (14 atoms, 480 k-points) to 11 min (28 atoms, 240 k-points) on 16 vCPUs, summing to 9.9 h.", "phonopy, phonon spectrum and thermal properties from given force constants (7 atoms): 2 s on 4 vCPUs (AMD EPYC).", "phonopy, phonon density of states from given force constants (7 atoms): 2 s on 4 vCPUs (AMD EPYC).", "phonopy, phonon dispersion from given force constants (7 atoms): 2 s on 4 vCPUs (AMD EPYC).", "Together these used 158 vCPU-hours."]}}